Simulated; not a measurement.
{"formula": "MoPt2Si3", "space_group": "Pmc2_1", "property": "electric field gradients and quadrupole couplings", "method": {"name": "r²SCAN", "program": "dft", "known_error": "In our tests on 74 crystals, 83 quadrupole couplings of various elements lay typically 10% from the measured ones, and within 25% four times in five, though small ones can be far off."}, "notes": ["The gradients are for atoms at rest. Vzz is the tensor's principal value of largest size. A coupling is the size of eQVzz/h, for the isotope's tabulated quadrupole moment Q (Stone, IAEA, INDC(NDS)-0833, 2021). A site's number counts its element's sites in the structure's order.", "Spin–orbit coupling is left out, which can move the gradients at and beside Pt. In our tests it moved some heavy elements' by next to nothing, and Bi's in Bi₂Se₃ by over half."], "caution": "Some of these results are doubtful; see the notes after them.", "values": {"sites": {"Mo": {"Vzz_1e21_V_per_m2": -3.49, "asymmetry": 0.51, "Vzz_axis": "at 59° to its shortest bond (to Si)", "isotope": "95Mo", "quadrupole_coupling_size_MHz": 1.86, "highest_NQR_line_MHz": 0.533}, "Pt1": {"Vzz_1e21_V_per_m2": null}, "Pt2": {"Vzz_1e21_V_per_m2": null}, "Si1": {"Vzz_1e21_V_per_m2": -3.35, "asymmetry": 0.42}, "Si2": {"Vzz_1e21_V_per_m2": -3.89, "asymmetry": 0.71}, "Si3": {"Vzz_1e21_V_per_m2": 3.08, "asymmetry": 0.82}}}, "structure": {"cell": {"a": 3.486, "b": 9.205, "c": 5.501}, "sites": [["Mo", "2a", 0, 0.1051, 0], ["Pt", "2a", 0, 0.2148, 0.4988], ["Pt", "2b", 0.5, 0.4705, 0.5001], ["Si", "2a", 0, 0.3729, 0.1553], ["Si", "2b", 0.5, 0.0649, 0.3277], ["Si", "2b", 0.5, 0.2783, 0.816]], "relaxed_in": "r²SCAN", "starting_structure": "a measured one from the Crystallography Open Database"}, "ground_state": {"method": "r²SCAN", "program": "dft", "energy_above_hull_meV_per_atom": 0, "magnetic_order": "none"}, "notes_on_the_results": {"notes": ["In 10²¹ V/m², Vzz comes out as +11.9 (asymmetry 0.75) at Pt1 and −8.56 (asymmetry 0.93) at Pt2. That isn't given as a value, since it's what is left of large parts that cancel, on which our codes have disagreed.", "By Löwdin's projections, Mo's d orbitals hold 5.66 electrons, and dxy + dx²−y² − (dxz + dyz)/2 − dz² is 0.00, with z along the axis of Vzz. These counts move charge from anions to cations, so they compare only between sites with like neighbours, and to about 0.03 electron. A positive imbalance makes Vzz more positive, but uneven p orbitals, which aren't counted, often outweigh it.", "At Si1, Si2 and Si3, a coarser mesh of k-points may change the gradient by up to a quarter, or by 0.04 × 10²¹ V/m² where it is small.", "Where the asymmetry is near 1, Vzz's sign and axis say little."]}, "run_times": {"this_property": ["r²SCAN single point with electric field gradients (12 atoms, 1,040 k-points): 15 s on 16 vCPUs (AMD EPYC).", "r²SCAN single point with electric field gradients (12 atoms, 504 k-points): 22 s on 4 vCPUs (AMD EPYC).", "r²SCAN single point (12 atoms, 504 k-points): 34 s on 4 vCPUs (AMD EPYC).", "Together these used 7.7 vCPU-minutes."]}}